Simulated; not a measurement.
{"fragment": "IrCl3", "formula": "IrCl3", "covered_by": "CH3*, 12 in the cell, or 7.6 a nm²", "face": "IrSi(011)", "about": "Part of a network of reactions for the thermal atomic layer deposition of IrSi on itself. The slab was cut from the crystal at rev-vdW-DF2's lattice (a = 5.556, b = 3.295, c = 6.265 Å), and is 7.4 Å thick, with its lowest 50% of atoms held and Si outermost. In rev-vdW-DF2 it had the lowest surface energy, by only 1 to 3%, of 38 endings of 9 low-index faces that aren't polar, each in its smallest cell, at chemical potentials midway between those of the film's equilibria with its two neighbouring solids. In rev-vdW-DF2's tests of this slab with Cl, CO and an adatom, a finer k-mesh than the energies' moved an energy of adsorption by up to 0.03 eV (1.6%), and more held layers by 0.07 eV (4.1%), where the percentages are of those energies' mean size.", "method": "Plane-wave PAW DFT in our DFT code. rev-vdW-DF2 made the structures and vibrations, from starts that learned potentials proposed, and r²SCAN+rVV10, optB88-vdW and RPBE are single points on those structures. optB88-vdW is close kin to rev-vdW-DF2, so their agreement shows little. RPBE has no dispersion, so it binds large fragments too weakly, to the slab and to each other. A star marks what is adsorbed. Energies are electronic, with no zero-point energy unless they say so. PET-MAD ran with D3 dispersion. The slab is Ir48Si48, with its lowest 48 atoms held, in a cell of 1.57 nm² by 25 Å, with a dipole correction. Its k-mesh is 2×2 shifted for structures and 2×2 shifted for energies, which are extrapolated from a Gaussian smearing of 0.2 eV. Each energy had a search for lower electronic states. rev-vdW-DF2's also tested for a magnet, and the other methods have spin only where it found one. In a bond or a structure the slab's atoms are marked (s) and the layer's (l), and z is from the slab's highest atom under the layer alone. Atoms count as bonded within 1.22 times the sum of their covalent radii plus 0.1 Å, and hollows of different stacking aren't told apart. Wavenumbers are with the slab held still, so by the reduced mass the stretch of a bond to one of its atoms is too low, by up to about half where that atom is much the lighter. The layer is held still too, so the stretch of a heavy atom's bond to one of its light atoms can be several times too low. The layer's copies are spectators, and whatever the equation names is added to them. Every structure has that same count, which stay whole on the slab but are arranged anew, and its energy is taken against the layer alone, as its own search arranged it, which needn't be the lowest way. What is added can squeeze the spectators into the rest of a small cell, which can cost more than on a wide face at this coverage. Only a metal atom that is added, bare or in a complex, may bond to spectators, and not if one of its ligands is their like. Any other bond to one counts as another species, and so as another step. Whether such a layer would form, or last at a process's temperature, isn't tested here.", "the_layer_alone_in_rev-vdW-DF2": {"copies_by_their_bonds": {"C to 1 Si": 8, "C to 1 Ir": 4}}, "known_errors": ["Against 9 binding energies of H, O and small molecules on Ru, Rh and Ir, derived from measurements, the mean absolute error was 0.33 eV (29% of the mean size) in rev-vdW-DF2, 0.49 (43%) in r²SCAN+rVV10, 0.33 (29%) in optB88-vdW and 0.29 (25%) in RPBE. In rev-vdW-DF2, all of them were too strong. RPBE's error is mostly that of NH₃ and two alkanes, which it binds too weakly or not at all. In rev-vdW-DF2, 7 differences between them of over 0.2 eV (0.61 on average) were 25% off, and 100% had the right sign. So rev-vdW-DF2 missed our pass mark (0.2 eV and 25%, with differences under 50% off and 85% right in sign). Trends between faces are barely tested. No measured case had a halogen, a precursor or a large ligand, or was on Mo or a compound.", "In all 26 whole reactions that were checked against tabulated enthalpies (of metal halides, carbonyls and RuO₄), all four methods put the way from the gaseous precursor to the film too far uphill, by a mean 1.6 to 1.9 eV a molecule (47% to 57% of the mean size). Their spread doesn't show this error, and how it's shared among the steps is unknown.", "That check is of clean faces. Among spectators only two values were checked, water's binding among O on Ru and CO's barrier to burning among O on Rh (with 0.44 of a layer, against the measured 0.5), and the mean absolute error was 0.18 eV (20% of the mean size) in rev-vdW-DF2, 0.33 (37%) in r²SCAN+rVV10, 0.18 (21%) in optB88-vdW and 0.27 (30%) in RPBE. These are too few for a pass.", "A lower arrangement may exist. A fragment that is no step's reactant has seldom had such a start.", "Of 161 random states and tops on covered faces, a search twice as long from another seed found one lower by over 0.1 eV for 29 (18%), by 1.12 eV at most, and only a higher one for 25. It found one for 1 of the 2 that had none.", "In 14 random cases with no spin in the narrower cells, VASP's r²SCAN+rVV10 gave the saddles' heights over their two ends within 0.008 eV of this program's on average (1.0% of their mean size), and 0.04 eV at worst."], "search": "The learned potential PET-MAD relaxed 56 starts, and then 48 changes to the lowest. The starts brought the free molecule down onto the layer or into a hole in it, or took its poses from the clean face, so a lower form may lie behind a barrier. One more had DFT's state on the clean face, held while the spectators settled. Some were set aside, as it broke up (11 starts); a spectator rose out of contact with the slab (2 starts); a spectator broke up (1 start). Another learned potential relaxed the lowest again. DFT relaxed 7 of the proposed structures.", "reaction": "IrCl3(g) → IrCl3*", "its_energy_eV": {"covered": {"rev-vdW-DF2": -2.45, "r²SCAN+rVV10": -2.59, "optB88-vdW": -2.25, "RPBE": 0.1, "range": "2.69 eV, 146% of their mean size (0.34 eV without RPBE)", "signs": "differ, but only by RPBE's"}, "clean": {"rev-vdW-DF2": -4.75, "r²SCAN+rVV10": -4.98, "optB88-vdW": -4.71, "RPBE": -3.36}}, "rise_from_the_clean_face_eV": {"rev-vdW-DF2": 2.3, "r²SCAN+rVV10": 2.39, "optB88-vdW": 2.46, "RPBE": 3.45, "range": "1.15 eV, 43% of their mean size (0.16 eV without RPBE)", "signs": "agree"}, "entrance": "PET-MAD pressed the molecule through the layer onto the slab and lifted it off in several ways, and DFT relaxed only the highest point of the lowest one or two, with the height of its centre held and springs that keep its bonds from stretching far, which can raise it. A point whose layer then moved by over 0.8 Å is passed over, so the easiest way in may be lower. It lay 3.1 Å from the slab, and at -0.60 eV against the free molecule in rev-vdW-DF2. So no clear barrier over the gas was seen, but the potential may hide one further in. The layer moved by up to 0.7 Å in that relaxation, so a point further in may lie higher.", "in_rev-vdW-DF2": {"bonded": "Ir to 2 Ir and 2 Si; Cl to 1 Si", "bonded_on_the_clean_face": "Ir to 2 Ir and 2 Si; Cl to 1 Si; Cl to 1 Ir", "bonds_to_the_slab_Å": {"Ir1–Si(s)": [2.21, 2.43], "Ir1–Ir(s)": [2.67, 2.85], "Cl4–Si(s)": [2.27]}, "own_bonds_Å": {"Ir1–Cl2": 2.35, "Ir1–Cl3": 2.36, "Ir1–Cl4": 2.6}, "bader_charge_e": -1.8, "bader_charges_e": {"Ir1": -0.3, "Cl2": -0.48, "Cl3": -0.41, "Cl4": -0.6}, "work_function_eV": {"the_layer_alone": 4.38, "with_it": 5.17}, "to_the_nearest_spectators_Å": ["Cl4–H(l) 2.37", "Cl2–H(l) 2.52", "Cl4–H(l) 2.54"], "structure_Å": "Ir1 0.00 0.00 1.17; Cl2 -1.16 -0.32 3.19; Cl3 1.82 -1.40 1.72; Cl4 0.91 2.20 2.22; Ir(s) 0.94 -0.03 -1.33; Ir(s) -1.63 0.98 -0.96; Si(s) 0.38 2.11 0.02; Si(s) -1.00 -1.32 -0.30; H(l) 0.63 4.53 1.82; H(l) -2.86 -1.39 1.67; H(l) 2.82 3.88 2.33"}, "doubts": ["Some of these results are doubtful; see the notes after them."], "notes_on_the_results": {"doubts": ["On PET-MAD 13 of 56 starts of IrCl3* broke up, so it may split where it reaches the slab, as most of those starts put it in a ready hole in the layer. Its state is only the lowest that stayed whole.", "IrCl3* on the clean face is 0.27 eV higher in rev-vdW-DF2 in the lowest pose found with no bond past the usual limit.", "In rev-vdW-DF2 2 of 6 starts of IrCl3* on the clean face didn't stay as they were. The lowest of those became IrCl* + 2 Cl*, 1.14 eV below the given state, which may be short-lived.", "On PET-MAD 63 of 112 starts of IrCl3* on the clean face broke up, so it may split as it lands. Its state is only the lowest that stayed whole."]}, "run_times": ["a search for a fragment's layers with the learned potential PET-MAD (176 atoms): 4,402 s on 16 vCPUs (AMD EPYC).", "anneals by molecular dynamics, and relaxations with a learned potential, and not DFT (144 atoms): 123 s on one shared H100.", "relaxations with a learned potential, and not DFT, 2 runs (144 to 148 atoms): 1 to 2 s each on one shared H100.", "rev-vdW-DF2 relaxation of a slab in our DFT code, 12 runs (144 to 148 atoms): 119 to 572 s each on 16 vCPUs (AMD EPYC, Intel Xeon).", "rev-vdW-DF2 single point on a slab in our DFT code, with a search for lower electronic states, 4 runs (144 to 148 atoms): 44 to 597 s each on 16 vCPUs (AMD EPYC, Intel Xeon).", "a search for a fragment's poses with the learned potential PET-MAD (100 atoms): 922 s on 16 vCPUs (AMD EPYC).", "a search for a fragment's poses among spectators with the learned potential PET-MAD (148 atoms): 1,750 s on 16 vCPUs (Intel Xeon).", "a search for spectators' places around a held fragment with the learned potential PET-MAD (148 atoms): 240 s on 16 vCPUs (AMD EPYC).", "r²SCAN+rVV10 single point on a slab in our DFT code, with a search for lower electronic states, 3 runs (144 to 148 atoms): 213 to 570 s each on 16 vCPUs (AMD EPYC, Intel Xeon).", "optB88-vdW single point on a slab in our DFT code, with a search for lower electronic states, 3 runs (144 to 148 atoms): 58 to 132 s each on 16 vCPUs (AMD EPYC, Intel Xeon).", "RPBE single point on a slab in our DFT code, with a search for lower electronic states, 3 runs (144 to 148 atoms): 41 to 97 s each on 16 vCPUs (AMD EPYC, Intel Xeon).", "rev-vdW-DF2 force constants of an adsorbate by finite differences in our DFT code (148 atoms): 963 s on 16 vCPUs (Intel Xeon).", "rev-vdW-DF2 relaxation with a molecule's height held in our DFT code, with the learned potential PET-MAD choosing the steps, 2 runs (148 atoms): 238 to 293 s each on 16 vCPUs (AMD EPYC)."]}